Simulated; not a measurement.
{"material": "amorphous As₃₄In₉Se₅₇", "family": "infrared chalcogenide glasses", "design": {"base": "Se", "second": "As", "second_percent": 34, "third": "In", "third_percent": 9, "fourth": null, "fourth_percent": 0}, "nominal_atomic_percent": {"As": 34.0, "In": 9.0, "Se": 57.0}, "method": "One cell of this glass, which learned potentials quenched from the melt and DFT then relaxed. One cell's values scatter about the glass's. The melts were cooled under a load, which was chosen to bring six trial glasses near their measured densities. So fast a quench leaves more disorder than a real glass has, and the composition may really crystallise or unmix. VASP then calculated the cells in r²SCAN+rVV10 at one k-point, without spin. A cell counts as relaxed if no force is over 0.15 eV/Å. A learned potential proposes how the ions follow a strain or a field, and directions in which it slides are pinned. That can leave one cell's modulus a fifth too high. The moduli are Voigt's averages, an upper bound. Neighbours are counted within 0.4 Å of the sum of their covalent radii but not across four-membered rings, and their means are over the atoms. The mean bond length averages each kind of bond's median. The formation energy is from the elements' crystals and molecules, whose runs had their own cutoff and k-meshes, with no correction. The electrons' responses are plain r²SCAN's. The spectrum is of independent electrons on a finer mesh, with the empty bands raised by HSE06's shift. Tauc's line is fitted where α is 100,000 to 400,000 per cm. The index is at 1550 nm, from that spectrum alone. The index leaves out the defects' absorption, below the Tauc gap or under 0.25 eV in r²SCAN. A nearly gapless cell's index can be a fifth from the others'.", "check_against_measurements": {"summary": "Against measurements on chalcogenide films and glasses, this method's mean error, and its root-mean-square error in a change, were: density 3% low and 4% (32 cases, and 1 with no value); Young's modulus 14% low and 20% (32 cases); index 7% high and 11% (18 cases); dielectric constant κ 4% high and 24% (8 cases, and 2 with no value); Tauc gap 22% low and 29% (27 cases). Over amorphous materials of all sorts, they were 1% high and 2% for 50 bond lengths, and 1% high and 13% for 53 coordination numbers. Between like materials the Tauc gap did no better than predicting no change. There were too few cases to judge dielectric constant κ. No formation energy or thermal conductivity was compared.", "properties": {"density": {"bar": "met", "least_change_taken_as_resolved": "10%"}, "Young's modulus": {"bar": "missed, with an error in a change of 20%, against a bar of 13% and 44% for predicting no change", "least_change_taken_as_resolved": "22%"}, "refractive index": {"bar": "missed, with an error in a change of 11%, against a bar of 3.5% and 22% for predicting no change", "least_change_taken_as_resolved": "13%"}, "mean bond length": {"bar": "missed, with an error in a change of 2.7% among films, against a bar of 2% and 22% for predicting no change", "least_change_taken_as_resolved": "4%"}, "mean coordination number": {"bar": "missed, with an error in a change of 13% (15% among films), against a bar of 10% and 69% for predicting no change", "least_change_taken_as_resolved": "17%"}}, "failed": {"Tauc gap, between like materials": "an error in a change of 29%, against a bar of 9% and 24% for predicting no change"}}, "atoms_in_the_cell": {"As": 35, "In": 9, "Se": 58}, "density_g_per_cm3": 4.672, "youngs_modulus_gpa": 16.604, "mean_coordination": 2.745, "mean_bond_length_angstrom": 2.519, "formation_energy_ev_per_atom": -0.149, "bulk_modulus_gpa": 13.327, "shear_modulus_gpa": 6.424, "failures": [], "structure_from_the_learned_potential": {"cubic_cell_side_angstrom": 14.238, "positions_angstrom": {"As": [[9.98, 11.347, 0.689], [1.195, 3.644, 6.947], [13.645, 6.215, 5.659], [13.465, 0.259, 9.372], [8.904, 9.378, 6.32], [3.594, 10.402, 1.599], [12.542, 0.115, 0.312], [9.197, 11.654, 3.69], [9.759, 8.503, 12.503], [4.157, 6.835, 2.737], [0.112, 4.966, 1.322], [12.497, 0.965, 7.134], [0.164, 11.931, 2.231], [13.996, 10.801, 10.884], [6.791, 3.711, 12.97], [0.732, 2.58, 4.716], [6.628, 6.408, 5.696], [0.398, 11.131, 8.494], [9.267, 3.888, 10.303], [2.696, 12.594, 13.894], [9.111, 7.0, 9.119], [12.021, 3.776, 3.312], [11.204, 13.983, 11.706], [3.415, 10.942, 6.572], [6.605, 11.199, 8.495], [7.913, 6.222, 3.584], [11.505, 12.47, 4.209], [8.879, 3.484, 5.417], [6.467, 8.854, 6.09], [3.565, 1.061, 11.902], [2.031, 1.42, 7.751], [5.256, 2.246, 5.539], [3.049, 6.983, 9.961], [0.565, 8.671, 8.104], [12.23, 6.231, 0.893]], "In": [[1.437, 1.749, 1.327], [5.501, 0.804, 0.76], [9.767, 12.952, 7.393], [1.988, 4.636, 12.527], [1.427, 9.038, 4.433], [4.654, 3.924, 9.94], [8.105, 11.9, 11.679], [13.928, 7.582, 11.837], [6.895, 9.261, 0.005]], "Se": [[4.262, 9.116, 3.572], [2.759, 8.617, 6.898], [9.432, 9.253, 3.997], [10.621, 10.904, 12.596], [12.291, 1.753, 10.846], [7.735, 2.028, 0.062], [9.796, 7.201, 6.829], [9.233, 8.172, 0.577], [1.457, 9.438, 11.981], [3.915, 5.616, 8.182], [6.543, 0.263, 3.06], [0.001, 3.23, 13.839], [12.081, 6.037, 12.773], [7.627, 11.824, 0.238], [6.204, 8.761, 8.483], [0.901, 5.805, 10.276], [13.611, 12.186, 14.209], [8.937, 0.171, 11.353], [10.767, 4.358, 1.333], [8.88, 4.894, 12.458], [4.453, 1.653, 7.769], [13.166, 3.275, 7.645], [1.218, 9.756, 1.613], [2.666, 11.812, 8.677], [13.396, 0.76, 2.455], [1.583, 11.519, 5.13], [4.779, 0.082, 4.565], [12.493, 9.077, 10.104], [11.892, 12.71, 9.725], [10.24, 1.239, 7.881], [4.3, 5.953, 11.791], [1.539, 14.099, 12.381], [11.859, 11.748, 6.432], [10.294, 13.741, 0.999], [11.586, 5.936, 4.393], [4.443, 5.868, 4.885], [1.566, 6.448, 0.16], [2.773, 13.756, 1.752], [0.961, 6.562, 3.852], [7.953, 12.454, 5.513], [7.468, 1.787, 6.428], [5.701, 11.928, 10.554], [7.536, 8.981, 11.703], [4.996, 13.024, 13.379], [7.537, 3.857, 3.458], [10.579, 2.116, 4.32], [4.313, 8.953, 14.106], [10.966, 5.47, 9.528], [3.733, 2.51, 13.874], [2.53, 3.164, 3.267], [1.47, 0.447, 5.628], [2.301, 2.725, 10.633], [13.299, 8.609, 6.184], [7.636, 5.08, 8.962], [6.46, 2.401, 10.931], [12.53, 10.602, 3.087], [6.368, 6.66, 1.799], [8.947, 11.123, 9.136]]}}, "structure_relaxed_by_dft": {"cubic_cell_side_angstrom": 14.305, "positions_angstrom": {"As": [[10.037, 11.299, 0.71], [1.186, 3.613, 6.972], [13.731, 6.236, 5.692], [13.503, 0.182, 9.321], [8.901, 9.484, 6.332], [3.511, 10.407, 1.509], [12.587, 0.002, 0.245], [9.219, 11.88, 3.771], [9.839, 8.433, 12.619], [4.185, 6.931, 2.732], [0.142, 4.935, 1.338], [12.567, 1.023, 7.132], [0.166, 11.996, 2.189], [14.045, 10.858, 10.903], [6.865, 3.746, 12.958], [0.611, 2.503, 4.767], [6.695, 6.479, 5.699], [0.37, 11.188, 8.477], [9.303, 4.037, 10.311], [2.814, 12.691, 14.082], [9.242, 7.173, 9.13], [12.11, 3.77, 3.314], [11.224, 13.907, 11.772], [3.39, 11.102, 6.548], [6.551, 11.153, 8.609], [8.003, 6.364, 3.582], [11.595, 12.611, 4.325], [8.995, 3.597, 5.4], [6.453, 8.915, 6.131], [3.586, 1.13, 12.07], [2.092, 1.392, 7.761], [5.36, 2.514, 5.698], [3.015, 6.989, 9.998], [0.635, 8.719, 8.096], [12.24, 6.265, 0.887]], "In": [[1.464, 1.63, 1.215], [5.57, 0.85, 0.801], [9.841, 12.989, 7.563], [1.962, 4.662, 12.576], [1.406, 9.088, 4.39], [4.593, 3.882, 9.926], [8.06, 11.769, 11.839], [13.87, 7.619, 11.764], [6.938, 9.145, 0.156]], "Se": [[4.265, 9.221, 3.547], [2.779, 8.731, 6.883], [9.407, 9.436, 4.001], [10.67, 10.833, 12.679], [12.387, 1.601, 10.928], [7.811, 1.961, 14.188], [9.811, 7.287, 6.797], [9.427, 8.147, 0.637], [1.377, 9.435, 12.029], [3.886, 5.652, 8.195], [6.688, 0.37, 3.097], [14.297, 3.218, 13.91], [12.189, 5.934, 12.851], [7.645, 11.74, 0.343], [6.208, 8.718, 8.535], [0.853, 5.786, 10.329], [13.666, 12.151, 14.224], [8.934, 14.285, 11.389], [10.842, 4.37, 1.341], [8.962, 4.937, 12.558], [4.532, 1.649, 7.844], [13.277, 3.258, 7.848], [1.143, 9.716, 1.608], [2.644, 11.887, 8.683], [13.507, 0.608, 2.388], [1.532, 11.579, 5.1], [4.831, 0.441, 4.488], [12.479, 9.158, 10.114], [11.901, 12.713, 9.736], [10.304, 1.259, 7.856], [4.273, 5.936, 11.81], [1.563, 14.265, 12.66], [11.879, 11.716, 6.487], [10.323, 13.718, 0.902], [11.717, 5.953, 4.348], [4.501, 5.955, 4.864], [1.595, 6.418, 0.235], [2.966, 13.871, 1.88], [1.024, 6.555, 3.915], [7.996, 12.532, 5.658], [7.581, 1.918, 6.439], [5.665, 11.859, 10.689], [7.567, 8.875, 11.894], [5.052, 13.154, 13.446], [7.618, 3.981, 3.459], [10.642, 2.15, 4.301], [4.297, 8.952, 14.128], [11.044, 5.606, 9.578], [3.777, 2.614, 14.027], [2.227, 3.299, 3.172], [1.637, 0.471, 5.583], [2.271, 2.704, 10.712], [13.381, 8.62, 6.179], [7.656, 5.319, 9.091], [6.563, 2.506, 10.873], [12.574, 10.776, 3.122], [6.411, 6.761, 1.787], [8.889, 11.087, 9.236]]}}, "run_times": ["melt and quench on a learned NEP in LAMMPS, and an anneal on PET-MAD-S 1.6, 6 runs (98 to 102 atoms): 1,090 to 1,362 s each on 4 vCPUs (AMD EPYC).", "r²SCAN+rVV10 relaxation in VASP, 6 runs (98 to 102 atoms): 430 to 2,048 s each on 16 vCPUs (AMD EPYC, Intel Xeon).", "r²SCAN response to a field in VASP, 3 runs (98 to 102 atoms): 1,438 to 2,798 s each on 16 vCPUs (AMD EPYC, Intel Xeon).", "r²SCAN+rVV10 force constants in VASP, 3 runs (98 to 102 atoms): 467 to 690 s each on 16 vCPUs (AMD EPYC, Intel Xeon).", "r²SCAN+rVV10 elastic constants in VASP, 6 runs (98 to 102 atoms): 616 to 1,414 s each on 16 vCPUs (AMD EPYC, Intel Xeon).", "HSE06 levels in VASP, 4 runs (98 to 102 atoms): 155 to 386 s each on 16 vCPUs (AMD EPYC, Intel Xeon).", "r²SCAN optical spectrum in VASP, 4 runs (98 to 102 atoms): 384 to 873 s each on 16 vCPUs (AMD EPYC, Intel Xeon).", "r²SCAN response to a field in VASP, with no result: 88 s on 16 vCPUs (AMD EPYC)."]}